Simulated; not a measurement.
{"formula": "MgSiAs2", "space_group": "I-42d", "property": "point defect", "of": {"defect": "Li on Mg's site"}, "method": {"name": "DD-RSH-CAM supercell at one k-point, with the atoms held where r²SCAN left them after a search in PBEsol, and corrected for its size", "program": "VASP 6.6.1, with our DFT code for the band gap and the permittivities, and pydefect 0.10.1 for the correction", "known_error": "Four deep acceptors' levels were 0.4 to 1.2 eV deeper than measured."}, "notes": ["Charges from +1 to −1 were calculated, in a supercell of 48 atoms whose images lie 10.8 Å apart. There, at one k-point, VASP relaxed six defect structures with PBEsol, and then, with r²SCAN, the best at each charge that the defect held. A relaxation stops, often at its first step in the second functional, once it is predicted to gain under 4 meV more in the first or 8 meV in the second, and that gain is counted. One that runs out of steps may have up to 50 meV left. The size correction (after Kumagai and Oba) uses a static permittivity of 10.7 to 11.0 by axis.", "The remaining notes are on the crystal's structure and ground state.", "The gap in r²SCAN is typically 20 to 30% too narrow, by our tests."], "caution": "Some of these results are doubtful; see the notes after them.", "structure": {"cell": {"a": 5.917, "c": 10.686}, "sites": [["Mg", "4a", 0, 0, 0], ["Si", "4b", 0, 0, 0.5], ["As", "8d", 0.2865, 0.25, 0.125]], "relaxed_in": "r²SCAN", "starting_structure": "a calculated one from the Materials Project"}, "values": {"stable_charges": null, "transition_levels": null}, "ground_state": {"method": "r²SCAN", "program": "our DFT code", "energy_above_hull_meV_per_atom": 0, "magnetic_order": "none"}, "notes_on_the_results": {"notes": ["VASP then ran DD-RSH-CAM on three of the defect's structures and on the perfect cell, with the atoms held. Those are the states that were stable in r²SCAN or might become so, and the hybrid hasn't tested any other charge. The valence-band top is the perfect cell's highest level, moved by r²SCAN's step from its k-point to the true top, and the gap of 1.9 eV is DD-RSH-CAM's by our DFT code. DD-RSH-CAM's share of exact exchange falls from 100% at short range to 12% at long range, which is the inverse of the crystal's electronic permittivity, and is half way between at 0.4 Å.", "Its levels in DD-RSH-CAM aren't settled, since at a charge of 0 a carrier has a wide orbital, which in so small a cell gains up to 0.2 eV too much by exchange with itself.", "Counting from the valence-band top, the study from r²SCAN's energies, in HSE06's gap of 1.8 eV, has (0/−1) shallow, about 0.04 eV from its own band's edge by a hydrogen-like model.", "These further numbers aren't settled. By DD-RSH-CAM's own states, at +1, 0 and −1, (0/−1) lies 0.29 eV above the valence-band top. The energy of so spread a hole depends on the cell. At its one k-point, the perfect crystal's highest filled level lies 0.32 eV below the valence-band top, and the hole gains up to 0.21 eV by exchange with itself."]}, "run_times": {"this_property": ["Our DFT code, r²SCAN DFPT permittivity and Born charges with their ground state (8 atoms, 75 k-points, 144-point k-mesh for the field's response in a reduced basis): 3.2 min on 4 vCPUs (AMD EPYC).", "Our DFT code, RPA@r²SCAN dielectric matrix at one q-point with its ground state (8 atoms, 4 k-points, 780 empty bands, 150 eV screening cutoff): 16 s on 16 vCPUs (AMD EPYC).", "Our DFT code, DD-RSH-CAM single point (8 atoms, 75 k-points): 29 s on 16 vCPUs (Intel Xeon).", "Our DFT code, DD-RSH-CAM's screened stand-in single point with band energies (8 atoms, 75 k-points, bands at 3 k-points): 57 s on 16 vCPUs (AMD EPYC).", "Our DFT code, r²SCAN single point (8 atoms, 75 k-points): 7 s on 4 vCPUs (Intel Xeon).", "Our DFT code, HSE06 single point with band energies (8 atoms, 75 k-points, bands at 3 k-points): 53 s on 16 vCPUs (Intel Xeon).", "Our DFT code, r²SCAN single point with band energies (8 atoms, 5×5×5 k-mesh, bands at 4 k-points): 11 s on 4 vCPUs (Intel Xeon).", "Our DFT code, r²SCAN DFPT Γ-point phonons, permittivity and Born charges with their ground state (8 atoms, 75 k-points, 144-point k-mesh for the field's response in a reduced basis): 3.8 min on 16 vCPUs (Intel Xeon).", "pydefect, finite-size charge corrections, 9 runs: 2 to 3 s each on 4 vCPUs (AMD EPYC), summing to 25 s.", "Its runs, timed or not, include those on the perfect crystal, and the semilocal search for the defect's structures."]}}